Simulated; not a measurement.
{"formula": "Sr2Co2GaC", "space_group": "Immm", "property": "relaxed structure and formation energy", "method": {"name": "r²SCAN", "program": "dft", "known_error": "On magnetic metals in our tests, it missed measured formation enthalpies by 0.08 eV per atom and volumes by 2% on average. Its competing phases and elements may have used any of our builds. Put on one zero, their energies agreed within 0.13 meV per atom in nine of ten, but about one magnetic run in fifty ended in another state."}, "notes": ["A learned potential took the relaxation's first steps, and DFT finished it. No distortion of lower symmetry was looked for, except any that an order of spins or orbitals brings, so the crystal may be unstable against one.", "The hull is built from a list of measured and predicted phases of these elements, in the same method. Most of those were relaxed by a learned potential and then loosely by DFT, which in a few left the potential's cell as it was.", "In our tests the cohesive energies of 22 transition metals missed by 0.4 eV per atom on average, and a compound carries its elements' errors in proportion.", "The states at the Fermi level are averaged over about 0.1 eV.", "Our list of phases has no other structure of this formula, so none was compared.", "r²SCAN puts the magnetic metals Cr, Fe and Co too low in energy beside many of their compounds, so one that has been made can seem unstable, most of all where that element is among its competing phases. In our tests, the formation energies of CoSb, Co₂P, Zr₂Co, HfCo₂, FeGe, FeSi and Cr₃Si lay about 0.1 to 0.2 eV per atom above measured ones, but those of Pt's alloys with Cr or Fe (CrPt₃, FePt, FePt₃ and Fe₃Pt) lay about as far below.", "r²SCAN can give a metal moments that are too large, or that the real one lacks, and can choose the wrong order."], "values": {"formation_energy_eV_per_atom": -0.127, "energy_above_hull_meV_per_atom": 93, "cohesive_energy_eV_per_atom": 4.04, "band_gap_eV": 0.0, "states_at_fermi_level_per_eV_per_atom": 0.39, "unenhanced_sommerfeld_coefficient_mJ_per_K2_per_mol_of_atoms": 0.91, "density_g_per_cm3": 5.2, "volume_Å3_per_atom": 19.96, "magnetic_order": "antiferromagnetic", "kind_of_order_is_decided_in_this_method": true, "net_moment_μB_per_formula_unit": 0.0, "dimensions_of_bonding": 3, "is_polar": false, "nearest_neighbours_Å": {"Co–C": 1.78, "Co–Ga": 2.43, "Sr–C": 2.74}, "neighbours": {"Sr": "2 C at 2.74 Å (99° apart) and 6 Co (2 at 3.21 and 4 at 3.27 Å)", "Co": "1 C at 1.78 Å, 2 Ga at 2.43 Å, 1 Co at 2.52 Å and 6 Sr (2 at 3.21 and 4 at 3.27 Å)", "Ga": "4 Co at 2.43 Å", "C": "2 Co at 1.78 Å (180° apart) and 4 Sr at 2.74 Å [CCo₂Sr₄ octahedron, angles 81 to 99°]"}, "shortest_distances_of_other_pairs_Å": {"Sr–Ga": 3.52, "Sr–Sr": 3.55}, "lowest_mixture_of_other_formulas": [{"formula": "Sr8Ga7", "space_group": "P2_13", "share_of_atoms": 0.357, "formation_energy_eV_per_atom": -0.481, "structure_is_from": "the Materials Project"}, {"formula": "Co", "share_of_atoms": 0.333}, {"formula": "Sr2C3", "space_group": "C2/m", "share_of_atoms": 0.278, "formation_energy_eV_per_atom": -0.172, "structure_is_from": "our own calculations"}, {"formula": "Sr", "share_of_atoms": 0.032}], "energy_above_that_mixture_meV_per_atom": 93}, "structure": {"cell": {"a": 4.164, "b": 6.083, "c": 9.455}, "sites": [["Sr", "4i", 0, 0, 0.3123], ["Co", "4g", 0, 0.2068, 0], ["Ga", "2b", 0, 0.5, 0.5], ["C", "2d", 0.5, 0, 0.5]], "relaxed_in": "r²SCAN", "before_relaxation": {"source": "a calculated one, made by putting other elements into a structure from the Materials Project or the Crystallography Open Database and relaxing it with the learned potential PET-OMat", "space_group": "Immm", "cell": {"a": 4.145, "b": 6.083, "c": 9.525}, "sites": [["Sr", "4i", 0, 0, 0.3115], ["Co", "4g", 0, 0.2114, 0], ["Ga", "2b", 0, 0.5, 0.5], ["C", "2d", 0.5, 0, 0.5]]}}, "notes_on_the_results": {"notes": ["The formation energy is relative to fcc Sr (ferromagnetic in r²SCAN, unlike the real metal; the moments lower that metal by about 8 meV per Sr atom), ferromagnetic fcc Co (lower in r²SCAN than its usual form), α-Ga and graphite."]}, "run_times": {"relaxation_and_ground_state": ["r²SCAN single point, 16 runs: from 8 s (6 atoms, 300 k-points, light settings) to 41 s (12 atoms, 150 k-points, spin-polarised, light settings) on 4 vCPUs (Intel Xeon), summing to 7.0 min.", "r²SCAN single point, 10 runs (12 atoms, spin-polarised): from 8 s (144 k-points, light settings) to 60 s (384 k-points) on 16 vCPUs, summing to 2.7 min.", "r²SCAN relaxation, 2 runs (6 atoms, 288 k-points, 5 steps): 17 to 24 s each on 4 vCPUs (Intel Xeon).", "r²SCAN relaxation, 3 runs: from 10 s (6 atoms, 800 k-points, 4 steps) to 20 s (12 atoms, 200 k-points, spin-polarised, 5 steps) on 16 vCPUs, summing to 50 s.", "r²SCAN single point with band energies (12 atoms, 384 k-points, bands at 298 k-points, spin-polarised): 58 s on 16 vCPUs (AMD EPYC).", "Together these used 1.7 vCPU-hours."]}}